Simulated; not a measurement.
{"formula": "Na2UO4", "space_group": "Pbca", "property": "relaxed structure and formation energy", "method": {"name": "r²SCAN", "program": "dft", "known_error": "On compounds of Pa to Cm in our tests, with or without rVV10, it missed over 50 measured formation enthalpies by 0.07 to 0.08 eV per atom and 147 volumes by 2.2% on average. Its competing phases and elements may have used any of our builds. Put on one zero, their energies agreed within 0.13 meV per atom in nine of ten, but about one magnetic run in fifty ended in another state."}, "notes": ["A learned potential took the relaxation's first steps, and DFT finished it. No distortion of lower symmetry was looked for, except any that an order of spins or orbitals brings, so the crystal may be unstable against one.", "The values with spin–orbit coupling rest on a further run, with no atom moved. All the others leave it out. With Pa to Cm we haven't tested the coupling's effect on the formation energy against measurement, and it can differ much between functionals and between programs.", "The hull is built from a list of measured and predicted phases of these elements, in the same method. Most of those were relaxed by a learned potential and then loosely by DFT, which in a few left the potential's cell as it was.", "In our tests the cohesive energies of Th to Cm missed by up to 1 eV per atom.", "A label such as O1 counts that element's sites, in the structure's order.", "The formation energy is relative to bcc Na, α-U and O₂ molecules.", "A real form can lie above another if it is made at high pressure or temperature. DFT can also misrank two forms, as r²SCAN puts rutile above anatase, and hcp Co above bcc.", "Uranium has no stable isotope, so this crystal is radioactive.", "Where empty 5f levels set the gap, that in r²SCAN can be far narrower than a hybrid functional's, and we haven't tested it against measurement.", "With spin–orbit coupling a gap in r²SCAN is usually too narrow, so it needn't be nearer the real one than the gap without."], "values": {"formation_energy_eV_per_atom": -2.799, "energy_above_hull_meV_per_atom": 18, "cohesive_energy_eV_per_atom": 5.51, "band_gap_eV": 2.34, "gap_is_direct": false, "least_direct_gap_eV": 2.35, "density_g_per_cm3": 5.75, "volume_Å3_per_atom": 14.35, "magnetic_order": "none", "formation_energy_with_spin_orbit_eV_per_atom": -2.831, "band_gap_with_spin_orbit_eV": 1.91, "least_direct_gap_with_spin_orbit_eV": 1.91, "dimensions_of_bonding": 3, "is_polar": false, "nearest_neighbours_Å": {"U–O": 1.92, "Na–O": 2.29}, "neighbours": {"Na": "6 O (5 at 2.29 to 2.58 and 1 at 2.91 Å)", "U": "6 O (2 at 1.92, 2 at 2.17 and 2 at 2.20 Å, the nearest two 180° apart) [UO₆ octahedron, uneven bonds]", "O1": "1 U at 1.92 Å and 3 Na (1 at 2.29, 1 at 2.33 and 1 at 2.49 Å)", "O2": "2 U at 2.17 and 2.20 Å and 3 Na (1 at 2.38, 1 at 2.58 and 1 at 2.91 Å)"}, "shortest_distances_of_other_pairs_Å": {"Na–U": 3.26, "Na–Na": 3.5}, "lowest_mixture_of_other_formulas": [{"formula": "Na2U2O7", "space_group": "C2/m", "share_of_atoms": 0.524, "formation_energy_eV_per_atom": -3.025, "structure_is_from": "the Materials Project"}, {"formula": "Na4UO5", "space_group": "I4/m", "share_of_atoms": 0.476, "formation_energy_eV_per_atom": -2.529, "structure_is_from": "the Materials Project"}], "energy_above_that_mixture_meV_per_atom": -10}, "measured": ["Measured on Na2UO4 (phase not stated): density 5.51 g/cm³.", "Measured on Na2UO4 (orthorhombic, Fmmm): density 5.51 g/cm³.", "Measured on Na2UO4 (α, Pbam): formation enthalpy -452.5 kcal/mol (298 K).", "Measured on Na2UO4 (Pbam): formation enthalpy -1890 kJ/mol (298.15 K, solution calorimetry).", "Measured on Na2UO4 (α, Pbam): formation enthalpy -2.803 eV/atom (298 K).", "Measured on Na2UO4 (Pccn): volume 14.49 Å³/atom (diffraction)."], "structure": {"cell": {"a": 5.772, "b": 5.962, "c": 11.674}, "sites": [["Na", "8c", 0.0042, 0.0585, 0.3349], ["U", "4a", 0, 0, 0], ["O", "8c", 0.1141, 0.5401, 0.653], ["O", "8c", 0.2017, 0.7076, 0.9507]], "relaxed_in": "r²SCAN", "before_relaxation": {"source": "a calculated one from the Materials Project", "space_group": "Pbca", "cell": {"a": 5.76, "b": 5.936, "c": 11.694}, "sites": [["Na", "8c", 0.0027, 0.0577, 0.3346], ["U", "4a", 0, 0, 0], ["O", "8c", 0.1121, 0.5408, 0.6538], ["O", "8c", 0.1997, 0.7057, 0.9519]]}}, "notes_on_the_results": {"notes": ["Through its 6 O, Na shares a face with 1 U, edges with 1 Na and 2 U, and corners with 10 Na (Na–O–Na 97 to 152°) and 2 U. Through its 6 O, U shares faces with 2 Na, edges with 4 Na, and corners with 4 Na and 4 U (U–O–U 143°).", "The crystal lies 18 meV per atom above another structure of this formula, one from the Materials Project in space group Pbam. That structure has a formation energy of −2.816 eV per atom and 13.9 Å³ per atom, and is listed with 14 atoms in its primitive cell. On its own mesh of k-points, that structure's gap is 2.1 eV in r²SCAN. The Materials Project or the COD lists a sample in that space group.", "The relaxed crystal is itself among the listed phases, one from the Materials Project, and the Materials Project or the COD lists a sample in its space group.", "No moments survive from a start with parallel spins.", "The band gap is indirect, from a point near k = (0, 0.21, 0) to Γ. At their nearest, the two edges' k-points lie 0.22 Å⁻¹ apart. The least direct gap lies at a point near k = (0, 0.18, 0). Here k is in the reciprocal axes of the conventional cell."]}, "run_times": {"relaxation_and_ground_state": ["The learned potential PET-OMat, first guess at the structure, which DFT may not use (28 atoms): 13 s on 4 vCPUs (AMD EPYC).", "r²SCAN single point, 3 runs (28 atoms): from 18 s (24 k-points, spin-polarised) to 1.9 min (100 k-points) on 4 vCPUs (AMD EPYC), summing to 2.9 min.", "r²SCAN relaxation (28 atoms, 24 k-points, 12 steps): 3.4 min on 4 vCPUs (Intel Xeon 6975P-C).", "r²SCAN single point with band energies, 2 runs (28 atoms, 24 k-points): 31 s (bands at 12 k-points) and 64 s (bands at 57 k-points) on 4 vCPUs (Intel Xeon Platinum 8488C).", "r²SCAN+SOC single point with band energies (28 atoms, 18 k-points, bands at 13 k-points): 3.8 min on 4 vCPUs (AMD EPYC 7R43).", "r²SCAN+SOC single point with band energies (28 atoms, 18 k-points, with a search for the band edges over many further k-points): 16 s on 16 vCPUs (Intel Xeon 6975P-C).", "Together these used 52 vCPU-minutes."]}}